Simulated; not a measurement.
{"formula": "TlHg2MnCl8", "space_group": "P-1", "property": "band gap", "method": {"name": "HSE06, without phonons or spin–orbit coupling, but for the values that name the coupling", "program": "dft", "known_error": "In our tests on 44 magnetic insulators of 3d metals, HSE06 missed the measured gap, mostly an edge of absorption, by 0.7 eV on average, and was usually too wide."}, "notes": ["Whether the gap is direct is judged in the zone of the magnetic cell, which is twice as large as the crystal's primitive cell and folds its bands.", "That is with the moments along c, and is only an estimate, since a magnet's band edges may be other states in the two methods.", "The remaining notes are on the crystal's structure and ground state.", "r²SCAN+U+rVV10 can choose the wrong magnetic order, or give one to a crystal that really has none."], "caution": "The crystal's structure or ground state is in some doubt; see the notes after the results.", "structure": {"cell": {"a": 6.331, "b": 6.133, "c": 8.783, "alpha": 112.89, "beta": 92.53, "gamma": 101.64}, "sites": [["Tl", "1a", 0, 0, 0], ["Hg", "2i", 0.4671, 0.721, 0.2261], ["Mn", "1b", 0, 0, 0.5], ["Cl", "2i", 0.0673, 0.6542, 0.2249], ["Cl", "2i", 0.2325, 0.8938, 0.6596], ["Cl", "2i", 0.2847, 0.2649, 0.4724], ["Cl", "2i", 0.506, 0.2876, 0.0897]], "relaxed_in": "r²SCAN+U+rVV10 (U = 1.7 eV on Mn)", "starting_structure": "a calculated one from the Alexandria database"}, "values": {"band_gap_eV": 2.26, "gap_type": "direct", "least_direct_gap_eV": 2.26, "band_gap_with_spin_orbit_eV": 2.25, "sizes_of_the_largest_moments_within_atomic_spheres_μB": {"Mn": 3.71}}, "ground_state": {"method": "r²SCAN+U+rVV10", "program": "dft", "energy_above_hull_meV_per_atom": 65, "band_gap_eV": 1.23, "band_gap_with_spin_orbit_eV": 1.22, "magnetic_order": "antiferromagnetic"}, "notes_on_the_results": {"notes": ["The gap with spin–orbit coupling is HSE06's, less the 0.01 eV that the coupling takes from the gap in r²SCAN+U+rVV10 on this structure.", "The remaining notes are on the crystal's structure and ground state.", "The crystal's relaxation moved far from the starting structure."]}, "run_times": {"this_property": ["HSE06 single point with band energies (24 atoms, 18 k-points, bands at 7 k-points, spin-polarised): 82 s on 32 vCPUs (Intel Xeon)."]}}